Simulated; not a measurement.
{"fragment": "CH3CH(CH3)NCH2", "formula": "C4H9N", "face": "CoAl(110)", "about": "Part of a network of reactions for the thermal atomic layer deposition of CoAl on itself. The slab was cut from the crystal at rev-vdW-DF2's lattice (a = 2.839 Å), and is 6.2 Å thick, with its lowest 50% of atoms held and Al and Co outermost. It's the face that NiAl and RhAl have lowest in rev-vdW-DF2, and its surface energy is 5% above that of CoAl's own lowest, (210), at the middle of the film's range of chemical potentials. In rev-vdW-DF2's tests of this slab with Cl, CO and an adatom, a finer k-mesh than the energies' moved an energy of adsorption by up to 0.02 eV (0.8%), a wider cell (where the site was the same) by 0.006 eV (0.3%), and more held layers by 0.04 eV (1.9%), where the percentages are of those energies' mean size. The clean slab has no moment in rev-vdW-DF2, but r²SCAN+rVV10 has a magnetic state that is 41 meV an atom lower, which isn't used.", "method": "Plane-wave PAW DFT. rev-vdW-DF2 made the structures and vibrations, from starts that learned potentials proposed, and r²SCAN+rVV10, optB88-vdW and RPBE are single points on those structures. optB88-vdW is close kin to rev-vdW-DF2, so their agreement shows little, and RPBE has no dispersion, so it binds large fragments too weakly. A star marks what is adsorbed. Each fragment is alone in its cell on a clean face, where a film that grows is crowded and rough. Energies are electronic, with no zero-point energy unless they say so. The slab is Al32Co32, with its lowest 32 atoms held, in a cell of 0.91 nm² by 25 Å, with a dipole correction. Its k-mesh is 2×2 shifted for structures and 3×3 shifted for energies, which are extrapolated from a Gaussian smearing of 0.2 eV. Each energy had a search for lower electronic states. rev-vdW-DF2's also tested for a magnet, and the other methods have spin only where it found one. Free molecules and solids were relaxed in rev-vdW-DF2 too, in cells and meshes of their own, and each method has one cutoff for them and the slab. Atoms count as bonded within 1.22 times the sum of their covalent radii plus 0.1 Å, and hollows of different stacking aren't told apart. Wavenumbers are with the slab held still, so by the reduced mass the stretch of a bond to one of its atoms is too low, by up to about half where that atom is much the lighter.", "search": "The learned potential PET-MAD relaxed 112 starts, which were made by docking it at random sites. It then tried 96 changes to the lowest. Another learned potential relaxed 144 more starts. DFT relaxed 4 of the proposed structures.", "known_errors": ["Against 9 binding energies of H, O and small molecules on Ru, Rh and Ir, derived from measurements, the mean absolute error was 0.33 eV (29% of the mean size) in rev-vdW-DF2, 0.49 (43%) in r²SCAN+rVV10, 0.33 (29%) in optB88-vdW and 0.29 (25%) in RPBE. In rev-vdW-DF2, all of them were too strong. RPBE's error is mostly that of NH₃ and two alkanes, which it binds too weakly or not at all. In rev-vdW-DF2, 7 differences between them of over 0.2 eV (0.61 on average) were 25% off, and 100% had the right sign. So rev-vdW-DF2 missed our pass mark (0.2 eV and 25%, with differences under 50% off and 85% right in sign). Trends between faces are barely tested. No measured case had a halogen, a precursor or a large ligand, or was on Mo or a compound.", "A random 75 early fragments were searched again, about three times as hard and from another seed. In rev-vdW-DF2 that found a state over 0.1 eV lower (3% of a mean formation energy) in 6 of them, by at most 0.8 eV. The larger ones among them had had about 50 to 65 starts on PET-MAD, where later ones have 112."], "first_starts_that_became_something_else_on_PET-MAD": {"CH3CH(CH3)NCH* + H*": 1, "CH3CH(CH3)NC* + 2 H*": 1}, "adsorption_energy_eV": {"reaction": "CH3CH(CH3)NCH2(g) → CH3CH(CH3)NCH2*", "rev-vdW-DF2": -2.11, "r²SCAN+rVV10": -2.46, "optB88-vdW": -2.02, "RPBE": -0.81, "range": "1.65 eV, 89% of their mean size (0.44 eV without RPBE)", "signs": "agree"}, "formation_energy_eV": {"reaction": "4 CH4(g) + NH3(g) → CH3CH(CH3)NCH2* + 5 H2(g)", "rev-vdW-DF2": 2.06, "r²SCAN+rVV10": 2.25, "optB88-vdW": 2.1, "RPBE": 3.93, "range": "1.87 eV, 72% of their mean size (0.19 eV without RPBE)", "signs": "agree"}, "desorption": {"about": "Whole, by detailed balance with an ideal gas, assuming that every collision sticks with no barrier, on 15 sites a nm². It may react sooner. The adsorbate's atoms vibrate harmonically on a rigid slab, with imaginary modes and those under 50 cm⁻¹ raised to that, which understates the entropy of what is loosely bound.", "°C": [200, 300, 400], "rev-vdW-DF2_zero_point_change_on_adsorbing_eV": -0.01, "free_energy_of_adsorption_at_10_Pa_eV": {"rev-vdW-DF2": [-0.73, -0.44, -0.15], "r²SCAN+rVV10": [-1.08, -0.79, -0.5], "optB88-vdW": [-0.64, -0.35, -0.06], "RPBE": [0.57, 0.86, 1.15]}, "log10_rate_constant_per_s": {"rev-vdW-DF2": [-3.8, 0.1, 2.8], "r²SCAN+rVV10": [-7.6, -3.0, 0.1], "optB88-vdW": [-2.8, 0.9, 3.5], "RPBE": [10.1, 11.5, 12.5], "range": [17.7, 14.5, 12.4], "range_without_RPBE": [4.8, 3.9, 3.4]}}, "in_rev-vdW-DF2": {"bonded": "C to 1 Al and 2 Co; H to 1 Co; N to 1 Al and 1 Co", "bonds_to_the_slab_Å": {"C1–Co(s)": [2.03, 2.07], "C1–Al(s)": [2.48], "H2–Co(s)": [1.62], "N4–Al(s)": [1.97], "N4–Co(s)": [1.99]}, "own_bonds_Å": {"C1–H2": 1.24, "C1–N4": 1.4, "N4–C5": 1.49, "C5–C7": 1.53, "C5–C11": 1.52}, "bader_charge_e": -0.93, "bader_charges_e": {"C1": -0.03, "N4": -1.27, "C5": 0.32, "C7": 0.02, "C11": 0.01}, "work_function_eV": {"clean": 5.0, "with_it": 4.07}, "d_band_centre_of_the_bonded_atoms_when_clean_eV": -0.72, "largest_move_of_a_slab_atom_Å": 0.2, "wavenumbers_cm-1": "69 81 88 207 219 225 242 290 325 394 459 527 607 756 801 886 907 927 961 1052 1112 1149 1155 1228 1302 1336 1347 1366 1426 1431 1443 1450 1481 1772 2868 2924 2936 2939 2990 3003 3009 3018", "poses_and_their_eV_above_it_on_the_structures_mesh": [["C to 1 Al and 2 Co; H to 1 Co; N to 1 Al and 1 Co", 0.0], ["C to 1 Al and 2 Co; H to 1 Co; N to 1 Al and 1 Co", 0.15], ["C to 1 Co; N to 1 Al and 1 Co", 0.38]], "structure_Å": "C1 0.00 0.00 1.44; H2 -0.91 -0.84 1.48; H3 0.66 -0.31 2.27; N4 -0.50 1.31 1.51; C5 -0.36 2.11 2.76; H6 -0.67 3.13 2.46; C7 -1.38 1.59 3.78; H8 -2.39 1.58 3.35; H9 -1.12 0.56 4.09; H10 -1.38 2.23 4.67; C11 1.05 2.17 3.31; H12 1.75 2.57 2.56; H13 1.07 2.83 4.19; H14 1.42 1.18 3.64; Al(s) 1.68 -1.03 -0.06; Co(s) 0.72 1.22 -0.06; Co(s) -0.81 -0.98 -0.13; Al(s) -1.82 1.46 0.07"}, "run_times": ["a search for a fragment's poses with the learned potential PET-MAD (78 atoms): 405 s on 16 vCPUs (AMD EPYC).", "relaxations with a learned potential, and not DFT (78 atoms): 23 s on one shared H100.", "rev-vdW-DF2 relaxation of a slab, 5 runs (64 to 78 atoms): 17 to 391 s each on 16 vCPUs (AMD EPYC, Intel Xeon).", "rev-vdW-DF2 single point on a slab, with a search for lower electronic states, 3 runs (64 to 78 atoms): 11 to 578 s each on 16 vCPUs (AMD EPYC, Intel Xeon).", "r²SCAN+rVV10 single point on a slab, with a search for lower electronic states, 2 runs (64 to 78 atoms): 66 to 99 s each on 16 vCPUs (AMD EPYC).", "optB88-vdW single point on a slab, with a search for lower electronic states, 2 runs (64 to 78 atoms): 23 to 104 s each on 16 vCPUs (AMD EPYC, Intel Xeon).", "RPBE single point on a slab, with a search for lower electronic states, 2 runs (64 to 78 atoms): 18 to 32 s each on 16 vCPUs (AMD EPYC).", "rev-vdW-DF2 force constants of an adsorbate by finite differences in the DFT code, 3 runs (78 atoms): 190 to 919 s each on 16 vCPUs (AMD EPYC, Intel Xeon)."]}